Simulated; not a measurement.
{"material": "TaRh₃ on AlN(000-1)", "family": "contacts to nitride semiconductors", "design": {"semiconductor": "AlN", "face": "(000-1)", "contact": "TaRh3"}, "name": "TaRh₃ on AlN(000-1)", "semiconductor": "AlN", "semiconductor_face": "(000-1)", "contact": "TaRh3", "contact_structure": "relaxed from COD 1537859", "contact_space_group": "Pm-3m", "spin": "none, so any magnetic order is left out", "terminating_element": null, "segregated_element": null, "method": "Periodic cells of alternating semiconductor and contact, each with two interfaces and its own orientation of the contact, which takes the strain. The learned potential PET-MAD chose each cell's endings and arrangement. Our DFT code then relaxed all but the semiconductor's middle in r²SCAN (PAW, 480 eV). A barrier joins r²SCAN's Fermi level to the bulk's HSE06 band edges through the electrostatic potential in that middle, with spin–orbit coupling in the valence edge. It is the named face's, and the interface energy is the mean of that face's and the opposite one's. The interface energy is against the bulk semiconductor and the strained contact, whose strain energy is the learned potential's, at the chemical potentials given, which are in the middle of any range that is left free, and against the pure element for any added atoms. That with no reservoir has each cell at the potentials that favour it least, of those that the two crystals allow. A relaxation has settled once its forces are under 0.12 eV/Å and the next step promises under 0.03 eV, or once they are under 0.35 eV/Å and two steps have gained under 0.03 eV.", "check_against_measurements": {"summary": "This method failed its comparison with measurements on such contacts. Against published electron barriers of 13 contacts on GaN and AlN, it was 1.16 eV off (root mean square), though studies of n-type and p-type layers differ by more than that among themselves. Within one study, the difference between two contacts was 1.00 eV off, which is worse than the 0.42 eV of predicting none. AlGaN₂, BN, most compounds and interface energies are unchecked. That comparison came before the search was made to favour stoichiometric faces, and a rerun of most of its cases was still worse than predicting none. The calculated gaps of GaN and AlN are 3.15 and 5.61 eV, against a measured 3.43 (Liu et al., MRS Proceedings) and 6.02 (Physical Review B 82, 075208, 2010). So these values are this method's, and aren't known to be a real contact's.", "properties": {}}, "notes": ["with one cell, the barrier is that of the arrangement found, and another search could give a different one", "on this polar face the barrier is rough, as the potential's slope in the semiconductor's middle is followed in a straight line to the face", "every interface is clean and at 0 K; the search lets the outer 3 to 4 Å of each crystal mix, which for a reactive metal can take up most or all of the contact, as that may be only 11 Å thick", "the search is short and can miss the lowest arrangement, and the barriers have no image lowering or band bending", "the k-mesh is shifted to leave out the zone's centre, so states at a band's very edge aren't sampled; a negative barrier means that the Fermi level lies in the band, and its size is rough", "VASP supplied the band edges' small steps from the k-mesh to the true extrema, and the spin–orbit shift", "in choosing the cells, any more or less N than a stoichiometric face has was priced at whichever end of the semiconductor's range of chemical potentials favours it least", "the search could add or remove outer atoms, so the element that meets the contact needn't be the one that usually ends this face"], "electron_barrier_eV": 2.4, "hole_barrier_eV": 3.21, "hse06_band_gap_eV": 5.61, "interface_energy_J_per_m2": 2.39, "interface_energy_with_no_reservoir_J_per_m2": 2.39, "values_are": "means over the cells", "cells_without_a_result": 0, "barrier_standard_error_eV": 0.27, "barrier_standard_error_is": "from the 0.27 eV by which such a contact's cells usually scatter", "chemical_potentials_against_the_elements_eV": {"Al": -1.63, "N": -1.63, "Ta": -1.3, "Rh": -0.43}, "cells": [{"contact_face": "(111)", "contact_strains_percent": [-1.6, -1.6], "area_angstrom2": 25.1, "formula": "Al27N27Rh18Ta6", "electron_barrier_eV": 2.4, "hole_barrier_eV": 3.21, "interface_energy_J_per_m2": 2.39, "rough_electron_barrier_at_the_opposite_face_eV": 3.25, "k_mesh": [6, 6, 1], "largest_force_eV_per_angstrom": 0.035, "relaxation_settled": true, "thickest_mixed_layer_angstrom": 0.0, "contact_atoms": 24, "contact_atoms_over_3.6_angstrom_from_the_semiconductors": 16, "structure_from_the_learned_potential": {"lattice_angstrom": [[4.659, 2.69, 0.0], [-4.659, 2.69, 0.0], [-1.545, 0.887, 36.197]], "species": ["Ta", "Rh", "Rh", "Rh", "Ta", "Rh", "Rh", "Rh", "Al", "Al", "Al", "N", "N", "N", "Al", "Al", "Al", "N", "N", "N", "Al", "Al", "Al", "N", "N", "N", "Al", "Al", "Al", "N", "N", "N", "Al", "Al", "Al", "N", "N", "N", "Al", "Al", "Al", "N", "N", "N", "Al", "Al", "Al", "N", "N", "N", "Al", "Al", "Al", "N", "N", "N", "Al", "Al", "Al", "N", "N", "N", "Ta", "Rh", "Rh", "Rh", "Rh", "Rh", "Rh", "Ta", "Rh", "Rh", "Rh", "Ta", "Rh", "Rh", "Rh", "Ta"], "cartesian_positions_angstrom": [[3.1, 3.6, -14.851], [-1.554, 3.588, -14.962], [0.777, 2.259, -14.962], [0.761, 4.942, -14.962], [-0.005, 3.595, -12.784], [-0.001, 0.909, -12.697], [2.328, 2.248, -12.698], [-2.339, 2.252, -12.699], [1.599, 2.687, -10.285], [-1.576, 2.649, -10.288], [-0.02, 0.04, -10.286], [0.0, 3.586, -9.754], [-3.104, 3.585, -9.66], [3.107, 3.585, -9.603], [-0.001, 3.586, -7.778], [1.553, 0.896, -7.749], [-1.553, 0.896, -7.723], [1.54, 2.69, -7.178], [0.005, 5.368, -7.177], [-1.546, 2.699, -7.177], [-1.55, 2.694, -5.268], [0.003, -0.005, -5.268], [1.548, 2.69, -5.268], [1.553, 0.896, -4.686], [-1.553, 0.896, -4.691], [-0.0, 3.586, -4.679], [1.553, 0.897, -2.781], [-1.553, 0.897, -2.781], [0.0, 3.586, -2.781], [-1.553, 2.69, -2.193], [0.0, 0.0, -2.193], [1.553, 2.69, -2.193], [-1.553, 2.69, -0.294], [0.0, 0.0, -0.294], [1.553, 2.69, -0.294], [1.553, 0.897, 0.294], [-1.553, 0.897, 0.294], [0.0, 3.586, 0.294], [1.553, 0.897, 2.193], [-1.553, 0.897, 2.193], [0.0, 3.586, 2.193], [-1.553, 2.69, 2.781], [0.0, 0.0, 2.781], [1.553, 2.69, 2.781], [-1.553, 2.69, 4.67], [0.001, -0.001, 4.671], [1.555, 2.69, 4.671], [1.551, 0.897, 5.282], [-1.551, 0.898, 5.282], [0.0, 3.584, 5.282], [0.0, 3.58, 7.164], [1.547, 0.9, 7.164], [-1.547, 0.9, 7.164], [0.0, 5.366, 7.786], [1.566, 2.696, 7.786], [-1.564, 2.697, 7.786], [1.616, 2.724, 9.662], [-0.0, 5.309, 9.662], [-1.612, 2.725, 9.663], [0.006, 3.499, 10.27], [-1.48, 0.943, 10.271], [1.475, 0.935, 10.272], [0.006, 1.791, 11.926], [2.399, 3.163, 12.328], [-2.384, 3.181, 12.329], [-0.008, 4.408, 12.328], [-0.806, 3.101, 14.484], [1.543, 1.836, 14.484], [-0.728, 0.434, 14.484], [1.554, 4.482, 14.472], [-1.549, 1.788, 16.746], [-3.877, 3.139, 16.746], [0.776, 3.137, 16.746], [-1.551, 4.482, 16.726], [0.005, 4.486, 18.992], [2.328, 3.136, 18.993], [-2.324, 3.133, 18.994], [0.001, 1.793, 18.945]]}, "structure_relaxed_in_r2scan": {"lattice_angstrom": [[4.659, 2.69, 0.0], [-4.659, 2.69, 0.0], [-1.545, 0.892, 36.182]], "species": ["Ta", "Rh", "Rh", "Rh", "Ta", "Rh", "Rh", "Rh", "Al", "Al", "Al", "N", "N", "N", "Al", "Al", "Al", "N", "N", "N", "Al", "Al", "Al", "N", "N", "N", "Al", "Al", "Al", "N", "N", "N", "Al", "Al", "Al", "N", "N", "N", "Al", "Al", "Al", "N", "N", "N", "Al", "Al", "Al", "N", "N", "N", "Al", "Al", "Al", "N", "N", "N", "Al", "Al", "Al", "N", "N", "N", "Ta", "Rh", "Rh", "Rh", "Rh", "Rh", "Rh", "Ta", "Rh", "Rh", "Rh", "Ta", "Rh", "Rh", "Rh", "Ta"], "cartesian_positions_angstrom": [[3.093, 3.594, -14.83], [-1.56, 3.592, -14.999], [0.775, 2.24, -14.999], [0.771, 4.948, -14.995], [0.006, 3.593, -12.867], [-0.006, 0.905, -12.712], [2.317, 2.239, -12.712], [-2.341, 2.254, -12.708], [1.593, 2.692, -10.294], [-1.57, 2.652, -10.294], [-0.023, 0.034, -10.296], [0.0, 3.587, -9.736], [-3.106, 3.586, -9.665], [3.106, 3.586, -9.602], [0.0, 3.587, -7.793], [1.553, 0.897, -7.766], [-1.553, 0.896, -7.736], [1.541, 2.69, -7.17], [0.006, 5.37, -7.17], [-1.547, 2.7, -7.17], [-1.55, 2.695, -5.273], [0.003, -0.005, -5.272], [1.547, 2.69, -5.273], [1.553, 0.897, -4.678], [-1.553, 0.897, -4.684], [0.0, 3.586, -4.672], [1.553, 0.897, -2.781], [-1.553, 0.897, -2.781], [0.0, 3.586, -2.781], [-1.553, 2.69, -2.193], [0.0, 0.0, -2.193], [1.553, 2.69, -2.193], [-1.553, 2.69, -0.294], [0.0, 0.0, -0.294], [1.553, 2.69, -0.294], [1.553, 0.897, 0.294], [-1.553, 0.897, 0.294], [0.0, 3.586, 0.294], [1.553, 0.897, 2.193], [-1.553, 0.897, 2.193], [0.0, 3.586, 2.193], [-1.553, 2.69, 2.781], [0.0, 0.0, 2.781], [1.553, 2.69, 2.781], [-1.554, 2.69, 4.678], [-0.0, -0.001, 4.678], [1.554, 2.69, 4.678], [1.551, 0.897, 5.272], [-1.552, 0.897, 5.272], [-0.0, 3.584, 5.272], [0.0, 3.58, 7.169], [1.548, 0.898, 7.17], [-1.549, 0.899, 7.17], [-0.001, 5.369, 7.761], [1.561, 2.693, 7.762], [-1.56, 2.694, 7.763], [1.608, 2.718, 9.662], [-0.002, 5.316, 9.659], [-1.608, 2.721, 9.662], [0.005, 3.517, 10.238], [-1.496, 0.934, 10.235], [1.489, 0.925, 10.234], [-0.002, 1.793, 11.973], [2.401, 3.175, 12.308], [-2.395, 3.182, 12.312], [-0.01, 4.401, 12.304], [-0.798, 3.117, 14.465], [1.552, 1.836, 14.462], [-0.733, 0.445, 14.453], [1.556, 4.488, 14.437], [-1.551, 1.792, 16.713], [-3.878, 3.145, 16.714], [0.776, 3.144, 16.716], [-1.551, 4.486, 16.711], [0.004, 4.487, 18.962], [2.329, 3.149, 18.963], [-2.33, 3.135, 18.963], [0.008, 1.797, 18.905]]}}], "run_times": ["structure search with the learned potential PET-MAD, 2 runs (78 to 138 atoms): 513 to 630 s each on 16 vCPUs (AMD EPYC).", "r²SCAN relaxation in our DFT code (78 atoms): 118 s on 16 vCPUs (AMD EPYC).", "r²SCAN single point in our DFT code (78 atoms): 241 s on 16 vCPUs (AMD EPYC)."]}